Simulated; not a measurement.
{"formula": "Ba2ZnHfSe5", "space_group": "Cmc2_1", "property": "refractive index and optical absorption", "method": {"name": "r²SCAN+rVV10 by independent particles, moved to HSE06's gap, without excitons, local fields, phonons or spin–orbit coupling", "program": "dft", "known_error": "In our tests on 54 crystals with direct gaps over 1.2 eV, it missed the refractive index measured below the gap by 3% on average, while Abbe numbers were about a quarter too high, and absorption near the edge was often only half the measured."}, "notes": ["The onsets share the error of HSE06's gap. In our tests on 150 semiconductors to which it gave 1 to 4 eV, HSE06 missed the measured gap by 0.3 eV on average, and was up to about 1 eV too narrow in ionic ones."], "caution": "Some of these results are doubtful; see the notes after them.", "values": {"refractive_index_at_long_wavelengths": 2.57, "electronic_permittivity": 6.63, "refractive_index_at_589_nm": 2.8, "refractive_index_at_589_nm_by_polarisation": {"along a": 2.9, "along b": 2.81, "along c": 2.69}, "birefringence_at_long_wavelengths": 0.167, "birefringence_at_589_nm": 0.211, "abbe_number": null, "onset_of_direct_absorption_at_1_per_μm_eV": 1.89, "onset_above_band_gap_eV": 0.43, "onset_of_direct_absorption_at_10_per_μm_eV": 3.18, "direct_absorption_at_589_nm_per_μm": 1.1, "efficiency_of_an_ideal_solar_cell_0.5_μm_thick_by_direct_absorption_percent": 18.6}, "structure": {"cell": {"a": 4.105, "b": 18.582, "c": 13.037}, "sites": [["Ba", "4a", 0, 0.1139, 0], ["Ba", "4a", 0, 0.1268, 0.3773], ["Zn", "4a", 0, 0.4418, 0.2464], ["Hf", "4a", 0, 0.2077, 0.6736], ["Se", "4a", 0, 0.0614, 0.6432], ["Se", "4a", 0, 0.2886, 0.0381], ["Se", "4a", 0, 0.305, 0.3138], ["Se", "4a", 0, 0.3469, 0.6855], ["Se", "4a", 0, 0.4995, 0.4084]], "relaxed_in": "r²SCAN+rVV10", "starting_structure": "a calculated one from the Alexandria database"}, "ground_state": {"method": "r²SCAN+rVV10", "program": "dft", "energy_above_hull_meV_per_atom": 29, "magnetic_order": "none"}, "notes_on_the_results": {"notes": ["Every transition is moved up by 0.48 eV, which makes the least direct gap 1.55 eV, as in HSE06. The band gap in HSE06 is 1.45 eV, and without phonons nothing is absorbed between the two.", "The transition across r²SCAN+rVV10's least direct gap, at Γ, is forbidden or nearly so: its Kane energy 2|p|²/m is under 0.01 eV. The first transition at that point whose mean Kane energy is 1 eV or more lies 1.62 eV higher.", "Direct absorption that is under 1 per μm, but can still matter in a thick piece, begins at the least direct gap of 1.55 eV.", "Some polarisation reaches 1 per μm at 1.65 eV, but from 1.70 to 1.85 eV none does, and only at 2.81 eV do they all. By axis, it is first reached at 1.65 eV along a, 2.81 eV along b and 2.36 eV along c. In between, the strongest absorption falls back to 0.71 per μm, at 1.82 eV.", "Up to 9 eV, the mean ε₂, smoothed by 0.1 eV, has peaks of 0.80 at 2.6 eV, 7.5 at 3.5 eV and 9.2 at 6.2 eV.", "Light of 589 nm lies above the direct gap, so the index there is the real part of a complex one, which we haven't tested and which can change fast with the wavelength. The mean index rises by 0.1071 from 656 to 486 nm, for an Abbe number of 16.9, which doesn't count, since the crystal absorbs at or near those wavelengths.", "Sunlight (AM1.5G) offers 30.8 mA/cm² above the band gap of 1.45 eV, of which a film 500 nm thick on a mirror, with no reflection at its front, absorbs 17.7 by direct transitions. With only the radiative loss of a perfect absorber with that gap, a film's efficiency would be 18.6%.", "Spin–orbit coupling, which is left out, narrows the least direct gap by 0.12 eV, and may move the onsets by as much.", "A weaker band lies below the main absorption, and the onset at 1 per μm may be either's.", "The remaining notes are on the crystal's structure and ground state.", "At its size, the gap in r²SCAN+rVV10 is typically 20 to 40% too narrow, by our tests, and can be under half the real one."]}, "run_times": {"this_property": ["HSE06 single point with band energies (18 atoms, 40 k-points, bands at 2 k-points): 49 s on 32 vCPUs (AMD EPYC).", "r²SCAN+rVV10 single point with independent-particle optics (18 atoms, 80 k-points, 257 bands, k·p interpolation between the k-points): 90 s on 16 vCPUs (AMD EPYC).", "r²SCAN+rVV10 single point with independent-particle optics (18 atoms, 80 k-points, 1 k-point for the optics, 58 empty bands): 30 s on 16 vCPUs (AMD EPYC).", "Together these used 58 vCPU-minutes."]}}